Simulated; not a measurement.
{"series": "Ions by the loss of X from Al(SMe)X, in the gas", "what_changes": "the ligand X", "about": "These values are gathered from the members' own records, and the series may have further members that aren't given here. A pair of members is compared in the methods that have both. The methods disagree on it if two put it in opposite orders, each by more than any stated margin, and it's otherwise too close to tell if one is within that margin. Signs are counted likewise. A percentage is null where the mean size is within the margin. Agreement between methods doesn't show that they're right.", "quantities": [{"quantity": "the threshold at 0 K of dissociative attachment, with the electron on what is lost, in eV", "methods_and_checks": ["A threshold is the least energy that an electron has to bring for the parts at rest, with no barrier or resonance calculated, and a negative one means that the step gives out energy. Single points in PySCF, in a triple-zeta basis with diffuse functions (quadruple zeta for CCSD(T)), on ωB97X-D3(BJ) structures, with a shared spin–orbit shift and, unless the value is vertical, zero-point energy. A member may never have been made. Each ion has the lowest form that any start reached. Other isomers weren't searched for, and may lie lower. Thresholds of attachment aren't checked against measurements."], "members": [{"member": "e⁻ + AlH(SMe) → Al(SMe) + H⁻ (X = H)", "ωB97M-V": 0.89, "PBE0-D3(BJ)": 1.25, "r²SCAN-D4": 1.36, "B2GP-PLYP-D3(BJ)": 1.26, "CCSD(T)": 1.07}, {"member": "e⁻ + AlMe(SMe) → Al(SMe) + CH3⁻ (X = Me)", "ωB97M-V": 1.55, "PBE0-D3(BJ)": 1.9, "r²SCAN-D4": 1.98, "B2GP-PLYP-D3(BJ)": 1.75, "CCSD(T)": 1.64}, {"member": "e⁻ + AlCl(SMe) → Al(SMe) + Cl⁻ (X = Cl)", "ωB97M-V": -0.38, "PBE0-D3(BJ)": -0.08, "r²SCAN-D4": 0.09, "B2GP-PLYP-D3(BJ)": -0.17, "CCSD(T)": -0.22}], "agreement": {"margin": 0.05, "all methods": {"on_each_member's_sign": {"agree": 2, "disagree": 1}, "on_each_pair's_order": {"agree": 3, "disagree": 0}}, "PBE0-D3(BJ) against ωB97M-V": {"on_each_member's_sign": {"agree": 3, "disagree": 0}, "on_each_pair's_order": {"agree": 3, "disagree": 0}, "mean_difference": 0.337, "mean_absolute_difference_as_percent_of_the_mean_size": 35.8, "mean_absolute_difference_in_changes_between_members_as_percent_of_their_mean_size": 3.1}, "r²SCAN-D4 against ωB97M-V": {"on_each_member's_sign": {"agree": 2, "disagree": 1}, "on_each_pair's_order": {"agree": 3, "disagree": 0}, "mean_difference": 0.457, "mean_absolute_difference_as_percent_of_the_mean_size": 48.6, "mean_absolute_difference_in_changes_between_members_as_percent_of_their_mean_size": 2.1}, "B2GP-PLYP-D3(BJ) against ωB97M-V": {"on_each_member's_sign": {"agree": 3, "disagree": 0}, "on_each_pair's_order": {"agree": 3, "disagree": 0}, "mean_difference": 0.26, "mean_absolute_difference_as_percent_of_the_mean_size": 27.7, "mean_absolute_difference_in_changes_between_members_as_percent_of_their_mean_size": 8.8}, "CCSD(T) against ωB97M-V": {"on_each_member's_sign": {"agree": 3, "disagree": 0}, "on_each_pair's_order": {"agree": 3, "disagree": 0}, "mean_difference": 0.143, "mean_absolute_difference_as_percent_of_the_mean_size": 15.2, "mean_absolute_difference_in_changes_between_members_as_percent_of_their_mean_size": 4.7}}}, {"quantity": "the threshold at 0 K of dissociative ionisation, in eV", "methods_and_checks": ["A threshold is the least energy that an electron has to bring for the parts at rest, with no barrier or resonance calculated, and a negative one means that the step gives out energy. Single points in PySCF, in a triple-zeta basis with diffuse functions (quadruple zeta for CCSD(T)), on ωB97X-D3(BJ) structures, with a shared spin–orbit shift and, unless the value is vertical, zero-point energy. A member may never have been made. Each ion has the lowest form that any start reached. Other isomers weren't searched for, and may lie lower. The check that follows covers only the members that are marked as within it. On 16 measured thresholds of dissociative ionisation (of halomethanes, three hydrides and three carbonyls), ωB97M-V is off by a mean of 0.25 eV (2.1%), which passes the limit of 3% that was set beforehand, as do its trends."], "members": [{"member": "e⁻ + AlH(SMe) → Al(SMe)⁺ + H + 2 e⁻ (X = H)", "ωB97M-V": 9.89, "PBE0-D3(BJ)": 9.95, "r²SCAN-D4": 10.05, "B2GP-PLYP-D3(BJ)": 9.91, "CCSD(T)": 10.08}, {"member": "e⁻ + AlMe(SMe) → Al(SMe)⁺ + CH3 + 2 e⁻ (X = Me)", "ωB97M-V": 9.84, "PBE0-D3(BJ)": 9.94, "r²SCAN-D4": 9.86, "B2GP-PLYP-D3(BJ)": 9.84, "CCSD(T)": 9.98}, {"member": "e⁻ + AlCl(SMe) → Al(SMe)⁺ + Cl + 2 e⁻ (X = Cl)", "ωB97M-V": 11.45, "PBE0-D3(BJ)": 11.55, "r²SCAN-D4": 11.66, "B2GP-PLYP-D3(BJ)": 11.47, "CCSD(T)": 11.59}], "agreement": {"margin": 0.05, "all methods": {"on_each_member's_sign": {"agree": 3, "disagree": 0}, "on_each_pair's_order": {"agree": 2, "disagree": 0, "too_close_to_tell": 1}}, "PBE0-D3(BJ) against ωB97M-V": {"on_each_member's_sign": {"agree": 3, "disagree": 0}, "on_each_pair's_order": {"agree": 2, "disagree": 0, "too_close_to_tell": 1}, "mean_difference": 0.0867, "mean_absolute_difference_as_percent_of_the_mean_size": 0.8, "mean_absolute_difference_in_changes_between_members_as_percent_of_their_mean_size": 2.5}, "r²SCAN-D4 against ωB97M-V": {"on_each_member's_sign": {"agree": 3, "disagree": 0}, "on_each_pair's_order": {"agree": 2, "disagree": 0, "too_close_to_tell": 1}, "mean_difference": 0.13, "mean_absolute_difference_as_percent_of_the_mean_size": 1.3, "mean_absolute_difference_in_changes_between_members_as_percent_of_their_mean_size": 11.8}, "B2GP-PLYP-D3(BJ) against ωB97M-V": {"on_each_member's_sign": {"agree": 3, "disagree": 0}, "on_each_pair's_order": {"agree": 2, "disagree": 0, "too_close_to_tell": 1}, "mean_difference": 0.0133, "mean_absolute_difference_as_percent_of_the_mean_size": 0.1, "mean_absolute_difference_in_changes_between_members_as_percent_of_their_mean_size": 1.2}, "CCSD(T) against ωB97M-V": {"on_each_member's_sign": {"agree": 3, "disagree": 0}, "on_each_pair's_order": {"agree": 2, "disagree": 0, "too_close_to_tell": 1}, "mean_difference": 0.157, "mean_absolute_difference_as_percent_of_the_mean_size": 1.5, "mean_absolute_difference_in_changes_between_members_as_percent_of_their_mean_size": 3.1}}}, {"quantity": "the threshold at 0 K of dissociative attachment, with the electron on what remains, in eV", "methods_and_checks": ["A threshold is the least energy that an electron has to bring for the parts at rest, with no barrier or resonance calculated, and a negative one means that the step gives out energy. Single points in PySCF, in a triple-zeta basis with diffuse functions (quadruple zeta for CCSD(T)), on ωB97X-D3(BJ) structures, with a shared spin–orbit shift and, unless the value is vertical, zero-point energy. A member may never have been made. Each ion has the lowest form that any start reached. Other isomers weren't searched for, and may lie lower. Thresholds of attachment aren't checked against measurements."], "members": [{"member": "e⁻ + AlH(SMe) → Al(SMe)⁻ + H (X = H)", "ωB97M-V": 1.44, "PBE0-D3(BJ)": 1.36, "r²SCAN-D4": 1.48, "B2GP-PLYP-D3(BJ)": 1.46, "CCSD(T)": 1.41}, {"member": "e⁻ + AlMe(SMe) → Al(SMe)⁻ + CH3 (X = Me)", "ωB97M-V": 1.39, "PBE0-D3(BJ)": 1.35, "r²SCAN-D4": 1.3, "B2GP-PLYP-D3(BJ)": 1.39, "CCSD(T)": 1.31}, {"member": "e⁻ + AlCl(SMe) → Al(SMe)⁻ + Cl (X = Cl)", "ωB97M-V": 3.0, "PBE0-D3(BJ)": 2.97, "r²SCAN-D4": 3.1, "B2GP-PLYP-D3(BJ)": 3.02, "CCSD(T)": 2.92}], "agreement": {"margin": 0.05, "all methods": {"on_each_member's_sign": {"agree": 3, "disagree": 0}, "on_each_pair's_order": {"agree": 2, "disagree": 0, "too_close_to_tell": 1}}, "PBE0-D3(BJ) against ωB97M-V": {"on_each_member's_sign": {"agree": 3, "disagree": 0}, "on_each_pair's_order": {"agree": 2, "disagree": 0, "too_close_to_tell": 1}, "mean_difference": -0.05, "mean_absolute_difference_as_percent_of_the_mean_size": 2.6, "mean_absolute_difference_in_changes_between_members_as_percent_of_their_mean_size": 3.1}, "r²SCAN-D4 against ωB97M-V": {"on_each_member's_sign": {"agree": 3, "disagree": 0}, "on_each_pair's_order": {"agree": 2, "disagree": 0, "too_close_to_tell": 1}, "mean_difference": 0.0167, "mean_absolute_difference_as_percent_of_the_mean_size": 3.9, "mean_absolute_difference_in_changes_between_members_as_percent_of_their_mean_size": 11.8}, "B2GP-PLYP-D3(BJ) against ωB97M-V": {"on_each_member's_sign": {"agree": 3, "disagree": 0}, "on_each_pair's_order": {"agree": 2, "disagree": 0, "too_close_to_tell": 1}, "mean_difference": 0.0133, "mean_absolute_difference_as_percent_of_the_mean_size": 0.7, "mean_absolute_difference_in_changes_between_members_as_percent_of_their_mean_size": 1.2}, "CCSD(T) against ωB97M-V": {"on_each_member's_sign": {"agree": 3, "disagree": 0}, "on_each_pair's_order": {"agree": 2, "disagree": 0, "too_close_to_tell": 1}, "mean_difference": -0.0633, "mean_absolute_difference_as_percent_of_the_mean_size": 3.3, "mean_absolute_difference_in_changes_between_members_as_percent_of_their_mean_size": 3.1}}}]}